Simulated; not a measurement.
{"formula": "Sr2RuSbO6", "space_group": "P2_1/c", "property": "altermagnetism and spin splitting", "method": {"name": "r²SCAN", "program": "dft", "known_error": "Its classing of a given order agreed with a second analysis for all 137 antiferromagnets in our tests, so it is as sure as the calculated order and structure."}, "notes": ["The values leave out spin–orbit coupling.", "The remaining notes are on the crystal's structure and ground state.", "The magnetic orders were compared without spin–orbit coupling, which is strong on Ru, and can change which is lowest.", "r²SCAN can choose the wrong magnetic order, or give one to a crystal that really has none."], "caution": "The crystal's structure or ground state is in some doubt; see the notes after the results.", "values": {"is_altermagnet": false, "largest_spin_moment_within_a_sphere_μB": 0.63, "best_other_order_less_best_altermagnet_meV_per_magnetic_atom": -1.3}, "structure": {"cell": {"a": 5.634, "b": 5.679, "c": 9.719, "beta": 125.18}, "sites": [["Sr", "4e", 0.244, 0.0293, 0.7501], ["Ru", "2a", 0, 0, 0], ["Sb", "2d", 0.5, 0, 0.5], ["O", "4e", 0.1874, 0.205, 0.4664], ["O", "4e", 0.2582, 0.7176, 0.4672], ["O", "4e", 0.3186, 0.015, 0.253]], "relaxed_in": "r²SCAN", "starting_structure": "a calculated one from the Alexandria database"}, "ground_state": {"method": "r²SCAN", "program": "dft", "energy_above_hull_meV_per_atom": 73, "magnetic_order": "antiferromagnetic"}, "notes_on_the_results": {"notes": ["In the calculated order, spins are opposed in 3/5 of the Ru–Ru pairs at 5.64 Å and in none at 5.68 Å. The real crystal's pattern can be another.", "It isn't an altermagnet, since a translation takes one spin's atoms to the other's, which makes the two spins' bands the same at every k-point. Of the orders that were searched, the best altermagnet lies 1.3 meV per Ru higher. That compares the best order of each sort on the structure and k-points of the search's rougher runs, and so leaves out what each gains by relaxing.", "The remaining notes are on the crystal's structure and ground state.", "Without a U, the gap in r²SCAN of a compound with moments on an open d shell can be several times too narrow."]}}